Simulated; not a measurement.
{"formula": "InTe", "space_group": "Fm-3m", "property": "a first look at the phonon spectrum and its stability", "method": {"name": "harmonic phonons in a learned potential, starting from the crystal as relaxed in r²SCAN+rVV10", "program": "the learned potential PET-OMat", "settings": {"potential": "PET-OMat"}, "run_in": "PET-OMat", "by_quantity": ["standard entropy: PET-OMat, harmonic, on a structure that the potential relaxed and DFT didn't, at 298 K", "heat capacity: PET-OMat, harmonic, at constant volume, on a structure that the potential relaxed and DFT didn't, at 298 K", "highest phonon at Γ without LO–TO splitting: PET-OMat, harmonic, on a structure that the potential relaxed and DFT didn't"], "in_general": "The potential, and not DFT, relaxes the crystal. Force constants come from moving each atom in a supercell. A potential has no electric fields or spins, so the LO–TO splitting is missing. In PET-MAD, 14 of 217 non-magnetic crystals known at room temperature have imaginary modes, and nine in ten of the stable ones' entropies lie within 8% of measured ones (CRC Handbook; Robie and Hemingway, 1995). The potential gives the forces, and no DFT is run. Our own scripts relax the crystal, and find the force constants and frequencies at the calculated wavevectors. phonopy interpolates, and the scripts sum over its modes."}, "notes": ["Dispersion: every mode's frequency in cm⁻¹ along three lines from Γ, in the reciprocal axes of the conventional cell, up to the wave that doubles the primitive cell. A point with * is interpolated."], "values": {"has_no_imaginary_phonon_by_a_learned_potential": true, "lowest_optical_phonon_at_Γ_(negative_if_imaginary)_by_a_learned_potential_in_cm⁻¹": 68, "highest_phonon_at_Γ_without_the_LO_shift_by_a_learned_potential_in_cm⁻¹": 68, "lowest_phonon_among_the_waves_that_double_the_cell_(negative_if_imaginary)_by_a_learned_potential_in_cm⁻¹": 41, "most_imaginary_phonon_(negative_or_0_if_there_is_none)_by_a_learned_potential_in_cm⁻¹": 0, "top_of_the_phonon_spectrum_by_a_learned_potential_in_cm⁻¹": 116, "mean_phonon_frequency_by_a_learned_potential_in_cm⁻¹": 77, "ratio_of_the_lowest_phonon_gap's_upper_edge_to_its_lower_(1_if_there_is_no_gap)_by_a_learned_potential": 1, "zero-point_energy_by_a_learned_potential_in_meV_per_atom": 14.3, "vibrational_entropy_at_298_K_by_a_learned_potential_in_J/(K·mol_of_atoms)": 50.9, "harmonic_heat_capacity_at_298_K_by_a_learned_potential_in_J/(K·mol_of_atoms)": 24.6}, "structure": {"cell": {"a": 6.19}, "sites": [["In", "4a", 0, 0, 0], ["Te", "4b", 0.5, 0.5, 0.5]], "relaxed_in": "r²SCAN+rVV10", "starting_structure": "a measured one from the Crystallography Open Database"}, "notes_on_the_results": {"notes": ["Harmonic phonons in the learned potential PET-OMat, which learned PBE, from moving each atom in a supercell at least 21 Å across. The potential itself relaxed the crystal, to 31.15 Å³ per atom, and every value here is for that structure, which DFT didn't relax.", "Stability: no mode is imaginary at the wavevectors that were calculated, and the interpolation finds none between them, though it can miss a weak instability to a uniform strain.", "At Γ the optical modes are at 68 (×3) cm⁻¹. The whole spectrum's top is 116 cm⁻¹.", "On the zone's boundary, where a wave doubles the cell, the lowest mode at each point is 41 cm⁻¹ at X and 71 cm⁻¹ at L. The softest has 72% of its kinetic energy on In and 28% on Te, and moves the atoms mostly across the wavevector. In moves furthest.", "The spectrum has no gap wider than 6 cm⁻¹.", "The mean frequency is 77 cm⁻¹. By element it is 73 for In and 82 for Te. At 298 K the root-mean-square displacement along one axis is 0.133 Å for In and 0.112 Å for Te.", "The zero-point energy is 14.3 meV per atom, and the vibrational free energy, with it, is −79 meV per atom at 298 K, −269 at 600 K and −580 at 1000 K. At 298 K the entropy is 50.9 and the heat capacity at constant volume 24.6 J/(K·mol of atoms), which is 99% of 3R. These leave out anharmonicity, thermal expansion and any part of the electrons or spins.", "Along (ζ, 0, 0), ζ = 0: 0 (×3), 68 (×3); ζ = 1/4*: 20 (×2), 45, 71 (×2), 90; ζ = 1/2: 34 (×2), 80 (×2), 82, 107; ζ = 3/4*: 40 (×2), 76, 88 (×2), 108; ζ = 1: 41 (×2), 61, 92 (×2), 111.", "Along (ζ, ζ, 0), ζ = 0: as above; ζ = 1/4: 29, 38, 56, 74, 83, 95; ζ = 1/2: 48, 70, 86, 87, 90, 104; ζ = 3/4: 55, 58, 70, 92, 93, 105; ζ = 1: 41 (×2), 61, 92 (×2), 111.", "Along (ζ, ζ, ζ), ζ = 0: as above; ζ = 1/8*: 20 (×2), 36, 74 (×2), 79; ζ = 1/4*: 43 (×2), 65, 84 (×2), 98; ζ = 3/8*: 62 (×2), 79, 87 (×2), 111; ζ = 1/2: 71 (×2), 80, 86 (×2), 116."]}, "run_times": {"this_calculation": ["The learned potential PET-OMat, relaxation, and finite-displacement phonons in a supercell (256 atoms, 12 displacements): 19 s on 4 vCPUs (AMD EPYC).", "phonopy, phonon spectrum and thermal properties from given force constants (2 atoms): 2 s on 4 vCPUs (AMD EPYC).", "phonopy, phonon dispersion from given force constants (2 atoms): 2 s on 4 vCPUs (AMD EPYC).", "Together these used 92 vCPU-seconds."]}}